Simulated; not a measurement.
{"formula": "KPuMo2O8", "space_group": "P-3m1", "property": "magnetic ground state among collinear orders", "method": {"name": "r²SCAN", "program": "dft", "known_error": "On compounds of Ce, Yb and the actinides in our tests, it told rightly whether a magnet has a net moment or is an antiferromagnet in 29 of 41, and gave moments to 30 of 43 that have no magnetic order."}, "notes": ["The moments are spins alone, and a site's is that within a sphere whose radius is about 0.4 of its atom's shortest bond.", "The values with spin–orbit coupling rest on a further run, with no atom moved and the spins started along c. All the others leave it out. A small change in an actinide's spin doesn't show that the coupling matters little.", "A partly filled 5f shell has several states in r²SCAN, and a calculation can end in one that is up to 0.1 eV per atom above the lowest, with another gap and another ranking of the magnetic orders.", "The moments on plutonium are the spins alone, without the orbital moment, which opposes the spin and is usually as large or larger. The real moments on plutonium, and their order, may be quite different, or they may vanish. With five 5f electrons plutonium's real moment is about 1 μB at most, and with six it is zero, so a larger spin here doesn't mean a larger real moment.", "r²SCAN puts the filled 5f levels of plutonium too high and the empty ones too low, so the real gap may be much wider than r²SCAN's, as it was by 1.5 to 2 eV in our tests of three dioxides.", "The ground state's two gaps alone don't show whether spin–orbit coupling has inverted the bands.", "With spin–orbit coupling a gap in r²SCAN is usually too narrow, unless the bands are inverted, so it needn't be nearer the real one than the gap without."], "caution": "Some of these results are doubtful; see the notes after them.", "structure": {"cell": {"a": 5.951, "c": 7.551}, "sites": [["K", "1a", 0, 0, 0], ["Pu", "1b", 0, 0, 0.5], ["Mo", "2d", "1/3", "2/3", 0.2197], ["O", "2d", "1/3", "2/3", 0.9917], ["O", "6i", 0.1698, 0.8302, 0.2979]], "relaxed_in": "r²SCAN", "starting_structure": "a calculated one from the Open Quantum Materials Database"}, "values": {"magnetic_order": "ferromagnetic", "kind_of_order_is_decided_in_this_method": false, "net_moment_μB_per_formula_unit": 5.0, "magnetisation_T": 0.25, "site_moments_μB": {"Pu": 4.33}, "with_spin_orbit": {"sizes_of_spin_moments_μB": {"Pu": 4.17}, "net_spin_moment_μB_per_formula_unit": 4.87}, "without_it_on_the_same_k_points": {"sizes_of_spin_moments_μB": {"Pu": 4.33}, "net_spin_moment_μB_per_formula_unit": 5.0}, "list_of_orders": [{"order": "spins opposed in none of the Pu–Pu pairs at 5.95 Å and all at 7.55 Å", "energy_meV_per_magnetic_atom": 0.0}, {"order": "parallel spins", "energy_meV_per_magnetic_atom": 0}, {"order": "spins opposed in 2/3 of the Pu–Pu pairs at 5.95 Å and none at 7.55 Å", "energy_meV_per_magnetic_atom": 1.9}, {"order": "spins opposed in 2/3 of the Pu–Pu pairs at 5.95 Å and all at 7.55 Å", "energy_meV_per_magnetic_atom": 1.9}]}, "ground_state": {"method": "r²SCAN", "program": "dft", "energy_above_hull_meV_per_atom": 39}, "notes_on_the_results": {"notes": ["By their coarse meshes of k-points, the list's energies can be several meV off.", "The magnetic order is undecided, since the lowest states are too close to rank with confidence. One of them has opposed spins and no net moment, and the values are for another.", "This is the lowest state found from four collinear starts. The list's distances and energies, per Pu, are from rougher runs with fewer k-points, on the structure relaxed from parallel spins. With the full k-points, and relaxed only where that promised a gain, the best other state lies within 0.1 meV per Pu of it. In the rougher runs, an opposed order at +1.9 meV per Pu has a gap in r²SCAN that is 0.07 eV wider than parallel spins'."]}}